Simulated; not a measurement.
{"formula": "Ag2CoI4", "space_group": "I-42m", "property": "refractive index and optical absorption", "method": {"name": "r²SCAN+U+rVV10 by independent particles, moved to HSE06's gap, without excitons, local fields, phonons or spin–orbit coupling", "program": "dft", "known_error": "We have no test on magnets, and in our tests on 54 other crystals with direct gaps over 1.2 eV, it missed the refractive index measured below the gap by 3% on average."}, "notes": ["In a magnet one shift for all transitions is crude, and those within an ion's own shell, which colour many such crystals, are missing. If p, d or f levels of I form a band edge, spin–orbit coupling mixes them, which can brighten a weak or forbidden transition, though not one that parity forbids.", "The onsets share the error of HSE06's gap. In our tests on 44 magnetic insulators of 3d metals, HSE06 missed the measured gap, mostly an edge of absorption, by 0.7 eV on average, and was usually too wide.", "The remaining notes are on the crystal's structure and ground state.", "In our tests on five chlorides and bromides, the gap in r²SCAN with a U was up to 1.5 eV too narrow.", "With spin–orbit coupling a gap in r²SCAN+U+rVV10 is usually too narrow, so it needn't be nearer the real one than the gap without.", "r²SCAN+U+rVV10 can choose the wrong magnetic order, or give one to a crystal that really has none."], "caution": "Some of these results are doubtful; see the notes after them.", "values": {"refractive_index_at_long_wavelengths": 2.11, "electronic_permittivity": 4.47, "refractive_index_at_589_nm": 2.22, "refractive_index_at_589_nm_by_polarisation": {"across c": 2.22, "along c": 2.24}, "birefringence_at_long_wavelengths": 0.008, "birefringence_at_589_nm": 0.019, "abbe_number": 11, "onset_of_direct_absorption_at_1_per_μm_eV": 2.99, "onset_above_band_gap_eV": 0.1, "onset_of_direct_absorption_at_10_per_μm_eV": 3.11, "direct_absorption_at_589_nm_per_μm": 0, "efficiency_of_an_ideal_solar_cell_0.5_μm_thick_by_direct_absorption_percent": 4.7}, "structure": {"cell": {"a": 6.392, "c": 12.023}, "sites": [["Ag", "4d", 0, 0.5, 0.25], ["Co", "2a", 0, 0, 0], ["I", "8i", 0.2494, 0.2494, 0.1105]], "relaxed_in": "r²SCAN+U+rVV10 (U = 2.3 eV on Co)", "starting_structure": "a calculated one, made by putting other elements into a structure from the Materials Project or the Crystallography Open Database and relaxing it with the learned potential PET-OMat"}, "ground_state": {"method": "r²SCAN+U+rVV10", "program": "dft", "energy_above_hull_meV_per_atom": 10, "magnetic_order": "antiferromagnetic"}, "notes_on_the_results": {"notes": ["Every transition is moved up by 0.88 eV, which makes the least direct gap 2.96 eV, as in HSE06. The band gap in HSE06 is 2.89 eV, and without phonons nothing is absorbed between the two.", "The transition across r²SCAN+U+rVV10's least direct gap is weak: its Kane energy 2|p|²/m is 0.04 eV, as a mean over polarisations (0.06 across c and 0.00 along c). The first transition at that point whose mean Kane energy is 1 eV or more lies 1.48 eV higher.", "The polarisations' onsets lie close together: their spread, from where one reaches 1 per μm to where all do, is 0.04 eV.", "Up to 10 eV, the mean ε₂, smoothed by 0.1 eV, has peaks of 2.2 at 3.3 eV, 6.5 at 7.2 eV and 7.6 at 8.4 eV.", "Sunlight (AM1.5G) offers 2.5 mA/cm² above the band gap of 2.89 eV, of which a film 500 nm thick on a mirror, with no reflection at its front, absorbs 2.0 by direct transitions. With only the radiative loss of a perfect absorber with that gap, a film's efficiency would be 4.7%.", "Spin–orbit coupling, which is left out, narrows the band gap by an estimated 0.22 eV, and may move the onsets by as much. The Abbe number would be lower, with the edge so near to blue light."]}, "run_times": {"this_property": ["HSE06 single point with band energies (14 atoms, 18 k-points, bands at 6 k-points, spin-polarised): 2.7 min on 16 vCPUs (Intel Xeon).", "r²SCAN+U+rVV10 single point with independent-particle optics (14 atoms, 72 k-points, 217 bands, k·p interpolation between the k-points, spin-polarised): 2.4 min on 16 vCPUs (Intel Xeon).", "r²SCAN+U+rVV10 single point with independent-particle optics (14 atoms, 72 k-points, 1 k-point for the optics, 39 empty bands, spin-polarised): 94 s on 16 vCPUs (Intel Xeon).", "Together these used 1.8 vCPU-hours."]}}